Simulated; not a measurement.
{"formula": "Na4LiBiO5", "space_group": "C2/m", "property": "Bader charges", "method": {"name": "r²SCAN, with Bader's analysis of the density", "program": "our DFT code", "known_error": "In our tests on over 100 crystals, our DFT code's and VASP's mean charges of an element differed by 0.01 e in the median, and by about 0.3 e at most, in perchlorates, where our DFT code's match a calculation with all the electrons."}, "notes": ["A Bader charge is not an oxidation state: in a salt it's usually smaller, and in an alloy it also counts how the atoms share the space.", "Our own script averages the atoms' charges, and gives any maximum of the density on a bond between two like atoms of a non-metal or metalloid to those atoms.", "The values leave out spin–orbit coupling.", "The remaining notes are on the crystal's structure and ground state.", "The gap in r²SCAN is typically 20 to 30% too narrow, by our tests."], "structure": {"cell": {"a": 10.717, "b": 4.535, "c": 6.168, "beta": 108.4}, "sites": [["Na", "4i", 0.3063, 0, 0.1664], ["Na", "4i", 0.3224, 0, 0.6537], ["Li", "2a", 0, 0, 0], ["Bi", "2c", 0, 0, 0.5], ["O", "2d", 0, 0.5, 0.5], ["O", "4i", 0.1333, 0, 0.3148], ["O", "4i", 0.1464, 0, 0.8166]], "relaxed_in": "r²SCAN", "starting_structure": "a calculated one, made by putting other elements into a structure from the Materials Project or the Crystallography Open Database and relaxing it with the learned potential PET-OMat"}, "values": {"mean_charges_e": {"Na": 0.85, "Li": 0.9, "Bi": 2.47, "O": -1.36}, "mean_basin_volumes_Å3": {"Na": 8.5, "Li": 3.8, "Bi": 13.2, "O": 17.9}}, "ground_state": {"method": "r²SCAN", "program": "our DFT code", "energy_above_hull_meV_per_atom": 20, "magnetic_order": "none"}, "run_times": {"this_property": ["Our DFT code, r²SCAN single point with Bader charges (11 atoms, 288 k-points): 30 s on 4 vCPUs (Intel Xeon)."]}}